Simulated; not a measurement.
{"formula": "EuMn2P2", "space_group": "P-3m1", "property": "orbital make-up of the electronic states", "method": {"name": "r²SCAN, with Löwdin's projections of the states", "program": "our DFT code", "known_error": "In our tests on 61 crystals, our DFT code and VASP agreed within 0.05 eV on a centre and 1 point on a share nine times in ten, but another choice of orbitals often changes a share by 10 to 60% of itself, and typically moves a centre by 0.1 eV, or by 0.3 for an early metal's d and 0.7 for a metal's p."}, "notes": ["Our DFT code projects the states on free atoms' orbitals, made orthogonal by Löwdin's method, and our own script averages over energy, so counts and shares are approximate.", "A shell's centre is the mean energy of the middle 80% of its filled states, over all its element's atoms, and its marks are the means around their 10% and 90% points. Its count includes its share of the bonds, so a formally empty shell has one too.", "Energies are from the Fermi level, and states are counted down to −12 eV, or −17 for Eu 5d and P 3p. A shell may have gaps between its marks, so its centre is a mean and needn't be a level. Weight in a distant band can pull a mark far out, and the centre too.", "Densities of states are of both spins, and are converged to about 5%, except beside narrow peaks and in dips. Those at the Fermi level are averaged over about 0.1 eV, so beside a steep edge they take in its tail.", "The rest of the states lies in shells that aren't named, such as most elements' outer s, or in no orbital, as between the atoms. Most metals' empty p shells aren't projected on, so their neighbours' counts and shares take in part of that weight.", "The d shell of Eu is wide enough to take in part of the neighbours' states, so its weight in the filled states and at the Fermi level can be too high.", "These states are calculated without spin–orbit coupling, which would split Eu 4f.", "The remaining notes are on the crystal's structure and ground state.", "r²SCAN can make the volume of a compound of divalent Eu 5% too small.", "r²SCAN can give a metal moments that are too large, or that the real one lacks, and can choose the wrong order.", "r²SCAN's large moments on Mn made several metals' volumes over 5% too large in our tests."], "caution": "The crystal's structure or ground state is in some doubt; see the notes after the results.", "structure": {"cell": {"a": 4.091, "c": 6.865}, "sites": [["Eu", "1a", 0, 0, 0], ["Mn", "2d", "1/3", "2/3", 0.3815], ["P", "2d", "1/3", "2/3", 0.7313]], "relaxed_in": "r²SCAN", "starting_structure": "a measured one from the Crystallography Open Database"}, "values": {"filled_shells": {"Eu 5d": {"electrons_per_atom": 1.8, "centre_eV": null, "lower_mark_eV": null, "upper_mark_eV": -0.7}, "Eu 4f": {"electrons_per_atom": 6.8, "centre_eV": -0.27, "lower_mark_eV": -0.4, "upper_mark_eV": -0.1}, "Mn 3d": {"electrons_per_atom": 5.5, "centre_eV": -3.27, "lower_mark_eV": -4.7, "upper_mark_eV": -1.3}, "P 3p": {"electrons_per_atom": 4.2, "centre_eV": -3.23, "lower_mark_eV": -5.0, "upper_mark_eV": -1.2}}, "states_at_the_fermi_level_per_eV_per_atom": 0.43, "mean_states_per_eV_per_atom_in_ranges_from_the_fermi_level": {"−1.5 to 0 eV": 1.29, "−0.3 to 0 eV": 3.18, "0 to 0.3 eV": 0.23, "0 to 1.5 eV": 0.47}, "shares_at_the_fermi_level_percent": {"Eu 4f": 70, "Mn 3d": 13, "P 3p": 8, "Eu 5d": 8, "the rest": 2}, "states_at_the_fermi_level_per_eV_per_atom_of_its_element": {"Eu 5d": 0.16, "Eu 4f": 1.5, "Mn 3d": 0.13, "P 3p": 0.083}}, "ground_state": {"method": "r²SCAN", "program": "our DFT code", "energy_above_hull_meV_per_atom": 0, "magnetic_order": "antiferromagnetic", "kind_of_order_is_decided_in_this_method": false}, "notes_on_the_results": {"notes": ["Part of Eu 5d lies far down, among the s bands, which pull its lower mark down to −10.7 eV, and can pull its centre too, which comes out at −3.79 eV, so neither is given as a value.", "Within 1.5 eV of the Fermi level the density of states, per eV and atom and averaged over about 0.1 eV, is highest (5.46) at −0.30 eV. It stays above half of that from −0.38 to −0.12 eV. Within 1.5 eV of the Fermi level it is lowest (0.22) at +0.25 eV.", "The remaining notes are on the crystal's structure and ground state.", "An atom of Mn has a shortest bond of 2.40 Å, against 2.53 in the starting structure.", "The magnetic order is undecided, since the lowest states are too close to rank with confidence.", "r²SCAN puts europium's filled 4f states too high, which often closes a gap. In that functional the crystal's electrons nearly fill whole bands, so the real one may well be a semiconductor."]}, "run_times": {"this_property": ["Our DFT code, r²SCAN single point with density of states (10 atoms, 300 k-points, 1,805-point k-mesh for the density of states, spin-polarised): 51 s on 16 vCPUs (AMD EPYC)."]}}